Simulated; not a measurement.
{"formula": "Nb4SnB2P", "space_group": "P-6m2", "property": "optical response and colour of a metal", "method": {"name": "r²SCAN", "program": "dft", "known_error": "In our tests on 21 metals, its reflectance near 633 nm missed the measured one by 4 percentage points in the median, but by 19 to 28 in copper, TiN and AuAl₂, and in an earlier test by 38 in VN."}, "notes": ["The spectrum is that of independent particles, without local fields or spin–orbit coupling. The free electrons' damping isn't calculated, but taken as 0.1 eV. The transitions between bands are smeared by 0.1 eV, and their lifetimes, which would smooth peaks and dips, are left out.", "A reflectance is a flat surface's at normal incidence, and the colour is that of its mirror reflection in daylight. They and ε are means over polarisations. The film is free-standing and has that mean ε, and the sunlight is AM1.5G. The sphere is far smaller than the wavelength, and a value for a range is a mean over photon energy. The dip is the lowest clear local minimum from 390 to 750 nm, and its place is only rough.", "The lowest plasmon is taken as the first energy at which ε₁ rises through zero with an ε₂ under 2, or under 5 if that zero is sharp. The strongest peak of energy loss can lie far higher. Over 8 eV ε₁ often grazes zero, so the plasmon can be many eV wide, and another zero could have counted. Its energy hasn't been tested against measurement.", "The remaining notes are on the crystal's structure and ground state.", "r²SCAN puts grey tin, the reference for Sn, about 0.1 eV per atom too far below white tin, the metal (against the real difference in Mehl et al., arXiv:2010.07168). So a metal's formation energy can be about 0.1 eV too high for each Sn atom, as our fit to measured intermetallics also finds, with a wide scatter. That changes its energy above the hull only where elemental Sn is a competing phase."], "values": {"unscreened_plasma_energy_of_free_electrons_eV": 3.55, "least_unscreened_plasma_energy_over_polarisations_eV": 3.44, "polarisation_of_plasmon_and_onset": "none, as they are those of the mean ε", "lowest_plasmon_eV": 19.87, "interband_onset_eV": null, "reflectance_percent": {"450 nm": 48, "550 nm": 50, "633 nm": 54, "650 nm": 53}, "permittivity_at_633_nm": {"ε1": 8.2, "ε2": 25}, "dip_in_reflectance": {"wavelength_nm": 410, "reflectance_percent": 45}, "interband_ε2": {"0.5 eV": 33, "0.75 eV": 27, "1 eV": 20, "1.25 eV": 25, "1.5 eV": 22, "2 eV": 24, "3 eV": 15, "5 eV": 14}, "colour_CIELAB": {"L*": 77, "a*": 2, "b*": 3, "C*": 4}, "sunlight_absorbed_by_an_opaque_piece_percent": 48, "daylight_through_a_10_nm_film_percent": 22, "width_of_hyperbolic_range_eV": 0.0, "absorption_of_a_small_sphere_in_water_um2_per_um3": {"400 to 700 nm": 11, "700 to 1350 nm": 4.1}, "mean_interband_ε2_from_800_to_2500_nm": 25}, "structure": {"cell": {"a": 3.326, "c": 12.785}, "sites": [["Nb", "2g", 0, 0, 0.368], ["Nb", "2h", "1/3", "2/3", 0.1767], ["Sn", "1a", 0, 0, 0], ["B", "2i", "2/3", "1/3", 0.2693], ["P", "1d", "1/3", "2/3", 0.5]], "relaxed_in": "r²SCAN", "starting_structure": "a calculated one from the Open Quantum Materials Database"}, "ground_state": {"method": "r²SCAN", "program": "dft", "energy_above_hull_meV_per_atom": 59, "magnetic_order": "none"}, "notes_on_the_results": {"notes": ["The free electrons' plasma energy is 3.55 eV (3.6 across c and 3.4 along c). The mean ε₁ first rises through zero at 0.75 eV, but with an ε₂ of 30 that is too damped to count as a plasmon. The lowest zero that is sharp, or has little loss, is the plasmon at 19.87 eV.", "The mean ε₂ of the transitions between bands is already over 1 at 0.3 eV, the lowest energy that is looked at, so no onset is given. A clear window, in which it stays under 1 just above the plasmon, is looked for only where the plasmon lies under 5 eV.", "At 633 nm, depending on the polarisation, it reflects 51% across c and 59% along c, a contrast of 9 points by the unrounded values.", "The absorption of a small sphere of it in water has no strong, clear peak between 0.5 and 5 eV, but rises to 36 μm² per μm³ by 5 eV. The sphere's plasmon needs ε₁ near −3.5 and a small ε₂.", "From 4.68 eV to 5.10 eV, ε₁ is negative for one polarisation and positive for another, and that is the widest of several such stretches. But to count as hyperbolic it has to be larger in size than ε₂ in both, and no such range is 0.05 eV wide. Within that stretch it comes nearest at 4.80 eV, where ε is −2.6 + 17i across c and 1.9 + 13i along c."]}, "run_times": {"this_property": ["r²SCAN single point with independent-particle optics (8 atoms, 676 k-points, 98 bands, k·p interpolation between the k-points): 41 s on 4 vCPUs (AMD EPYC)."]}}